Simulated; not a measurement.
{"formula": "Cd4Te3S", "space_group": "Pmm2", "property": "point defect", "of": {"defect": "S on Cd's site", "site": ["Cd", "1a", 0, 0, 0]}, "method": {"name": "DD-RSH-CAM supercell at one k-point, with the atoms held where r²SCAN+rVV10 left them after a search in PBEsol, and corrected for its size", "program": "VASP 6.6.1, with our DFT code for the band gap and the permittivities, and pydefect 0.10.1 for the correction", "known_error": "This sort of defect wasn't checked systematically, but donors' levels deeper than 0.1 eV were 0.4 eV from measured ones on average, and anion vacancies' 0.2 eV."}, "notes": ["Charges from +4 to −2 were calculated, in a supercell of 48 atoms whose images lie 11.0 Å apart. There, at one mean-value k-point, away from Γ, VASP relaxed 31 defect structures with PBEsol, and then, with r²SCAN+rVV10, the best at each charge that the defect held. A relaxation stops, often at its first step in the second functional, once it is predicted to gain under 4 meV more in the first or 8 meV in the second, and that gain is counted. One that runs out of steps may have up to 50 meV left. The size correction (after Kumagai and Oba) uses a static permittivity of 10.3 to 10.6 by axis. Of three sites it is on the one that is lowest at a charge of +4, by 0.32 and 0.41 eV in PBEsol. Its other charges were started only there, and on another site its levels may differ.", "The remaining notes are on the crystal's structure and ground state.", "Without spin–orbit coupling, a narrow gap in r²SCAN+rVV10 of a compound of Sb, Te, Hg or Tl can be too wide as well as too narrow.", "With spin–orbit coupling a gap in r²SCAN+rVV10 is usually too narrow, so it needn't be nearer the real one than the gap without."], "caution": "Some of these results are doubtful; see the notes after them.", "values": {"host_band_gap_eV": 1.7, "stable_charges": [2, 1, 0, -2], "transition_levels": [{"charges": "+2/+1", "above_valence_band_eV": 0.07, "below_conduction_band_eV": 1.63}, {"charges": "+1/0", "above_valence_band_eV": 0.4, "below_conduction_band_eV": 1.3}, {"charges": "0/-2", "above_valence_band_eV": 1.36, "below_conduction_band_eV": 0.34}]}, "structure": {"cell": {"a": 4.493, "b": 9.017, "c": 6.305}, "sites": [["Cd", "1a", 0, 0, 0], ["Cd", "1b", 0, 0.5, 0.0561], ["Cd", "2h", 0.5, 0.2697, 0.4989], ["Te", "1c", 0.5, 0, 0.2673], ["Te", "2g", 0, 0.2628, 0.7653], ["S", "1d", 0.5, 0.5, 0.2623]], "relaxed_in": "r²SCAN+rVV10", "starting_structure": "a calculated one, made by putting other elements into a structure from the Materials Project or the Crystallography Open Database and relaxing it with the learned potential PET-OMat"}, "ground_state": {"method": "r²SCAN+rVV10", "program": "our DFT code", "energy_above_hull_meV_per_atom": 21, "magnetic_order": "none"}, "notes_on_the_results": {"notes": ["VASP then ran DD-RSH-CAM on five of the defect's structures and on the perfect cell, with the atoms held. Those are the states that were stable in r²SCAN or might become so, and the hybrid hasn't tested any other charge. The valence-band top is the perfect cell's highest level, moved by r²SCAN's step from its k-point to the true top, and the gap of 1.7 eV is DD-RSH-CAM's by our DFT code. These values leave out spin–orbit coupling, which narrows the ground state's gap by 0.18 eV. DD-RSH-CAM's share of exact exchange falls from 100% at short range to 14% at long range, which is the inverse of the crystal's electronic permittivity, and is half way between at 0.4 Å.", "As the Fermi level rises through the gap, the defect's charge goes from +2 to +1, then 0, then −2. (+2/+1) lies 0.07 eV above the valence-band top and 1.63 eV below the conduction-band bottom. (+1/0) lies 0.40 eV above the valence-band top and 1.30 eV below the conduction-band bottom. (0/−2) lies 1.36 eV above the valence-band top and 0.34 eV below the conduction-band bottom. It takes more than one electron at once (negative U), and there the charge −1 lies 0.12 eV higher.", "Counting from the valence-band top, the study from r²SCAN+rVV10's energies, in HSE06's gap of 1.3 eV, has (+1/0) at 0.19 eV; (0/−2) at 1.06 eV. That puts (+1/0) 1.16 eV and (0/−2) 0.29 eV below HSE06's conduction-band bottom.", "At a charge of +2, it has 4 Te at 2.68 to 2.76 Å, where Cd had 4 Te at 2.80 Å. At a charge of +1, with one unpaired electron and 69% of the atoms' spin on one Te and one S, it has 3 Te at 2.59 to 2.78 Å, where Cd had 4 Te at 2.80 Å (of which 1 Te is now 3.21 Å away), and lies 0.5 Å off the site. At a charge of 0, it has 3 Te at 2.58 to 2.80 Å, where Cd had 4 Te at 2.80 Å (of which 1 Te is now 3.54 Å away), and lies 1.1 Å off the site. At a charge of −2, it has 1 Te at 2.39 Å and 1 Cd at 2.50 Å, where Cd had 4 Te at 2.80 Å (of which 3 Te are now 3.38 to 4.18 Å away), and lies 2.1 Å off the site, and one Te atom has moved 1.1 Å away from the defect's site.", "That near the valence-band top, and at so high a charge, (+2/+1) may not lie in the gap at all, given the error of the correction for the cell's size.", "At a charge of −2 it has moved so far that it is really an interstitial beside a vacancy. Only the nearest neighbours are listed, so longer bonds may be left out.", "The remaining notes are on the crystal's structure and ground state.", "Another structure of this formula, one from Alexandria in space group Pmn2_1, lies 7 meV per atom below the crystal."]}, "run_times": {"this_property": ["Our DFT code, r²SCAN DFPT permittivity and Born charges with their ground state (8 atoms, 96 k-points, 350-point k-mesh for the density and further k-points of its own for the field's response): 3.5 min on 4 vCPUs (AMD EPYC 9R45).", "Our DFT code, RPA@r²SCAN dielectric matrix at one q-point with its ground state (8 atoms, 2 k-points, 1,066 empty bands, 150 eV screening cutoff): 25 s on 16 vCPUs (AMD EPYC).", "Our DFT code, DD-RSH-CAM single point (8 atoms, 72 k-points): 2.2 min on 16 vCPUs (AMD EPYC).", "Our DFT code, r²SCAN single point, 2 runs (8 atoms): 12 s (140 k-points) and 21 s (36 k-points) on 4 vCPUs (AMD EPYC).", "Our DFT code, r²SCAN single point with band energies, 4 runs (8 atoms): from 11 s (96 k-points, bands at 4 k-points) to 65 s (96 k-points, bands at 108 k-points) on 4 vCPUs, summing to 2.3 min.", "Our DFT code, HSE06 single point (8 atoms, 72 k-points): 81 s on 16 vCPUs (AMD EPYC).", "Our DFT code, r²SCAN DFPT Γ-point phonons, permittivity and Born charges with their ground state (8 atoms, 96 k-points, 350-point k-mesh for the density and further k-points of its own for the field's response): 9.9 min on 4 vCPUs (Intel Xeon Platinum 8488C).", "pydefect, finite-size charge corrections, 33 runs: 2 s each on 4 vCPUs (AMD EPYC), summing to 66 s.", "Its runs, timed or not, include those on the perfect crystal, and the semilocal search for the defect's structures."]}}